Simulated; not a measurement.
{"formula": "RhZn2Ge2", "space_group": "C2/m", "property": "Bader charges", "method": {"name": "r²SCAN, with Bader's analysis of the density", "program": "our DFT code", "known_error": "In our tests on over 100 crystals, our DFT code's and VASP's mean charges of an element differed by 0.01 e in the median, and by about 0.3 e at most, in perchlorates, where our DFT code's match a calculation with all the electrons."}, "notes": ["Sites are numbered by element in the order of the structure's list, and are given only where an element's atoms differ by 0.05 e or more.", "A Bader charge is not an oxidation state: in a salt it's usually smaller, and in an alloy it also counts how the atoms share the space.", "Our own script averages the atoms' charges, and gives any maximum of the density on a bond between two like atoms of a non-metal or metalloid to those atoms.", "Electrons between the atoms, as in an electride, count as an atom's unless the density has a maximum there."], "values": {"mean_charges_e": {"Rh": -0.75, "Zn": 0.39, "Ge": -0.01}, "charges_of_unlike_sites_e": {"Ge1": -0.24, "Ge2": 0.21}, "mean_basin_volumes_Å3": {"Rh": 17.7, "Zn": 13.6, "Ge": 17.3}}, "structure": {"cell": {"a": 9.35, "b": 3.335, "c": 11.352, "beta": 116.23}, "sites": [["Rh", "4i", 0.1222, 0, 0.3136], ["Zn", "4i", 0.1654, 0, 0.7066], ["Zn", "4i", 0.4298, 0, 0.1336], ["Ge", "4i", 0.141, 0, 0.0948], ["Ge", "4i", 0.3828, 0, 0.5275]], "relaxed_in": "r²SCAN", "starting_structure": "a calculated one from the Alexandria database"}, "ground_state": {"method": "r²SCAN", "program": "our DFT code", "energy_above_hull_meV_per_atom": 158, "magnetic_order": "none"}, "run_times": {"this_property": ["Our DFT code, r²SCAN single point with Bader charges (10 atoms, 576 k-points): 13 s on 16 vCPUs (AMD EPYC)."]}}